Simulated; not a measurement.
{"formula": "Cs3Bi(AsO4)2", "space_group": "P-3m1", "property": "band gap", "method": {"name": "HSE06, without phonons or spin–orbit coupling, but for the values that name the coupling", "program": "dft", "known_error": "In our tests on 56 compounds of Tl, Pb or Bi, HSE06 without spin–orbit coupling missed the measured gap by 0.5 eV on average, and was usually too wide."}, "notes": ["The change that spin–orbit coupling makes to the gap is from HSE06 made self-consistent with it.", "In our tests on 16 gaps under 4 eV, HSE06 with the coupling was 0.2 eV narrower than measured on average, and it can be 1 eV narrower in an ionic crystal."], "structure": {"cell": {"a": 6.071, "c": 8.631}, "sites": [["Cs", "1a", 0, 0, 0], ["Cs", "2d", "1/3", "2/3", 0.249], ["Bi", "1b", 0, 0, 0.5], ["As", "2d", "1/3", "2/3", 0.7238], ["O", "2d", "1/3", "2/3", 0.9165], ["O", "6i", 0.1801, 0.8199, 0.6586]], "relaxed_in": "r²SCAN", "starting_structure": "a calculated one from the Alexandria database"}, "values": {"band_gap_eV": 4.06, "gap_type": "indirect", "valence_top_at": "H", "conduction_bottom_at": "A", "least_direct_gap_eV": 4.55, "least_direct_gap_at": "A", "band_gap_with_spin_orbit_eV": 3.56, "least_direct_gap_with_spin_orbit_eV": 4.07}, "ground_state": {"method": "r²SCAN", "program": "dft", "energy_above_hull_meV_per_atom": 0, "band_gap_eV": 3.21, "band_gap_with_spin_orbit_eV": 2.76, "magnetic_order": "none"}, "run_times": {"this_property": ["HSE06 single point with band energies (14 atoms, 18 k-points, bands at 3 k-points): 15 s on 16 vCPUs (AMD EPYC).", "HSE06 single point (14 atoms, 18 k-points): 10 s on 16 vCPUs (AMD EPYC).", "HSE06+SOC single point (14 atoms, 18 k-points): 39 s on 16 vCPUs (AMD EPYC).", "Together these used 17 vCPU-minutes."]}}